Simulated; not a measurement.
{"film": "amorphous InGaZnO₄ (cooled at 3 K/ps)", "defect": "one added H", "method": "Plane-wave PAW DFT in VASP 6.6.1, with the potentials In_d, Ga_d_GW, Zn, O and H, at 450 eV, in a periodic amorphous cell of about 72 metal atoms, made self-consistent at the one k-point (¼, ¼, ¼). Each run begins with a rough one in PBEsol, which in a charged cell gives a BRMIX warning, as it starts from neutral atoms. Every run is a single point at a structure that r²SCAN relaxed in our DFT code, in a cell that a learned potential had quenched. A defect's structure is a minimum from a search about one site. It needn't be the lowest there, nor its charge the stable one. The cell has one defect for about 100 O, and a uniform background cancels any charge. Its O are matched to the perfect film's by the least movement, which also names any vacant site, and a distance from the defect is from the nearest of that site and its H. r²SCAN and LAK are meta-GGAs, and HSE06 is a screened hybrid. A shift is a core electron's binding energy, as XPS sees it, less its element's mean in the perfect cell. An initial-state shift has no hole, and is that of the depth of r²SCAN's 1s level, for the metals too. A shift with the hole comes from the cost in total energy of taking an electron from one atom's O 1s, In 3d, Ga 2p or Zn 2p shell and out of the cell, while the valence electrons relax, without spin, and the atoms and the other core electrons are held. That cost less the 1s level's depth is set against its mean over eight O, or two atoms of that metal, drawn at random from the perfect cell, and the difference is added to the initial-state shift. A defect's cell is aligned with the perfect one on the levels of the half of the atoms that lie furthest from the defect. The atoms described are any hydroxyl's O, the nearest metal to any H on metal and, where electrons are trapped, the nearby metal or pair of metals whose spheres gain most s electrons in r²SCAN. Beside an H, those must also match the metals that hold the electrons in our DFT code. If that leaves no O or no metal, the most changed one is added, which is that within 4 Å whose 1s level the defect moves most, up or down. In, Ga and Zn count as bonded to O within 2.65, 2.35 and 2.5 Å, and to H within 2.45, 2.2 and 2.25, and H to O within 1.3.", "film's_making": "The film is modelled by 8 cubic, periodic and stoichiometric cells of 168 atoms, with no surface and no hydrogen of their own. A learned potential cooled each from a melt, at 3 K/ps from 1,900 to 700 K, at no pressure. r²SCAN relaxed the cells to zero pressure, though a cube keeps a shear stress of about 1 GPa, and aged them: it put a vacancy (neutral, and +2) or a proton at each O, or a hydride beside each metal atom, relaxed, undid that and relaxed again, and kept any form that was over 0.04 eV lower with no O–O or metal–metal bond. A wider search can still find lower ones. A sputtered or ALD film isn't made so, and its structure may differ.", "known_errors": "An initial-state shift can have the wrong sign beside a defect: in our first 450 or so defects, r²SCAN's hole added 0.4 to 1.0 eV at a hydroxyl, and took 0.3 to 1.0 eV from a metal with trapped electrons, 0.2 ± 0.1 from a hydride's metal and 0.1 ± 0.2 from an O beside a vacancy. Beside a charged defect that was alone, with no free carriers, the shifts would be roughly 0.2 eV higher for each positive charge and lower for each negative one, which can be 100% of them, and that isn't added. The few drawn atoms leave the zero of the shifts with a hole unsure by about 0.04 eV, or 8% of a shift of 0.5 eV. In five defects' cells, a cutoff of 600 eV or four k-points moved r²SCAN's shifts by at most 0.01 eV, or 2% of their mean size. Between gases, such shifts were within about 5% of those of PySCF with all electrons, though each metal had only two or three gases. No larger cell was tried, and no second code has repeated a film.", "lab_check": "Against hydroxyls' measured O 1s shifts in eight crystalline hydroxides and oxyhydroxides, r²SCAN's were 14% (0.16 eV) off on average, mostly too small, which passes our bar of 25%. LAK's and HSE06's were 12% off. In amorphous InGaZnO₄, ZnGa₂O₄ and ZnAl₂O₄, seven separations of O 1s from a metal's line, less the same in that metal's own oxide, were 92% (0.23 eV) off in r²SCAN, which misses that bar, though the sources themselves scatter by 0.1 to 0.3 eV. The shifts of metal–metal bonds in GaSe and InSe had the right sign and were 33% too small, but are too few for a test. No shift at a vacancy or a hydride was checked.", "series": "XPS shifts: added H atoms in amorphous InGaZnO₄ (cooled at 3 K/ps)", "cell": {"name": "cell 6, site 148", "atoms_with_no_defect": "In24 Ga24 Zn24 O96", "side_Å": 12.9, "film's_density_g/cm³": 5.88}, "charge": "−1", "hydrogen_is": "a hydroxyl", "atoms_within_4_Å_of_the_defect_or_described_below,_by_their_numbers_in_this_cell,_xyz_in_Å": "H 168: 0.00 0.00 0.00; O 103: -0.06 -0.17 -0.96; O 117: -0.08 1.28 1.70; Ga 31: -1.75 0.44 -1.62; Ga 47: 1.58 0.39 -1.82; Zn 56: 1.83 1.55 1.10; O 148: 2.59 0.47 -0.30; O 98: -2.28 1.58 -0.23; O 115: 1.85 -2.40 0.21; O 79: -0.27 -1.59 2.61; Ga 37: -1.56 2.39 1.50; Ga 38: 1.26 -2.30 1.94; Zn 62: -1.61 -0.11 2.88; O 156: 1.29 2.02 -2.57; O 164: -1.42 1.69 -2.87; O 162: -2.30 -2.80 0.36; O 166: -3.07 -0.69 -2.11; O 147: 1.88 3.33 0.25; In 13: 3.67 -1.22 0.16; Zn 64: -1.64 3.28 -1.30; Zn 52: 1.14 -3.67 -0.98; In 21: -0.59 -1.79 -3.69", "about_this_form": ["In r²SCAN this form's highest filled level lies over the conduction edge or within 0.3 eV of it, so in a larger cell the band may take its electrons.", "Its H is bonded as at charge +1, and metals nearby trap the two further electrons. Except in Ga-rich films with no In, such forms nearly always lie over their site's form at +1 in HSE06, even with the Fermi level at the conduction edge."], "atoms": [{"line": "O 1s of atom 103", "is": "a hydroxyl's O", "neighbours_(and_how_many_O_each_metal_has)": "Ga at 1.91 Å (4 O), Ga at 1.93 Å (4 O); H at 0.980 Å", "from_the_defect_Å": 0.98, "in_the_perfect_film": "Ga at 1.86 Å (4 O), Ga at 1.88 Å (4 O), In at 2.16 Å (5 O)", "moved_from_there_Å": 1.12, "initial-state_shift_in_r²SCAN_eV": 1.35, "of_which_the_change_from_the_perfect_film_eV": 0.88, "shift_with_the_hole_eV": {"r²SCAN": 1.99, "LAK": 2.1, "HSE06": 2.02}}, {"line": "In 3d of atom 21", "is": "a metal with a share of the trapped electrons", "neighbours": "O at 2.24, 2.29 and 2.39 Å; nearest metal Zn at 3.03 Å", "from_the_defect_Å": 4.14, "in_the_perfect_film": "O at 2.09, 2.16, 2.17, 2.17 and 2.20 Å; nearest metal Zn at 2.91 Å", "moved_from_there_Å": 0.24, "s_electrons_gained_in_r²SCAN": 0.33, "initial-state_shift_in_r²SCAN_eV": 0.11, "of_which_the_change_from_the_perfect_film_eV": -0.23, "shift_with_the_hole_eV": {"r²SCAN": -0.82, "LAK": -0.79, "HSE06": -0.98}}], "other_atoms_within_4_Å": {"columns": "the atom (and its neighbours), its distance from the defect in Å, its initial-state shift in r²SCAN, and the change in that from the perfect film, in eV", "rows": ["O 117 (InGaZn2) 2.13 -0.13 0.14", "Ga 31 (4 O) 2.42 -0.04 0.18", "Ga 47 (4 O) 2.44 0.49 0.39", "Zn 56 (4 O) 2.63 -0.10 0.15", "O 148 (InGaZn) 2.64 0.15 0.02", "O 98 (Ga2Zn2) 2.78 0.08 0.05", "O 115 (InGaZn) 3.03 -0.01 0.08", "O 79 (GaZn2) 3.06 -0.27 0.02", "Ga 37 (5 O) 3.23 -0.14 0.12", "Ga 38 (4 O) 3.26 0.22 0.04", "Zn 62 (5 O) 3.30 0.07 0.19", "O 156 (Ga2Zn) 3.51 0.15 0.05", "O 164 (GaZn3) 3.62 -0.52 0.09", "O 162 (In2Ga) 3.64 -0.21 0.04", "O 166 (InGaZn) 3.79 -0.09 0.20", "O 147 (InGaZn2) 3.83 0.52 0.05", "In 13 (6 O) 3.87 0.11 -0.01", "Zn 64 (5 O) 3.89 0.01 0.17", "Zn 52 (3 O) 3.97 0.67 -0.12"]}, "initial-state_shifts_in_r²SCAN_of_the_cell's_95_O_other_than_a_hydroxyl's": {"mean_change_from_the_perfect_film_of_the_10_within_4_Å_eV": 0.07, "greatest_eV": {"here": 0.87, "at_the_same_sites_in_the_perfect_film": 0.91}, "number_over_+0.8_eV": {"here": 2, "at_the_same_sites_in_the_perfect_film": 2}}, "rough_addition_to_the_shifts_beside_the_defect_if_it_were_alone,_with_no_background_or_free_carriers,_as_a_point_charge_in_the_film's_calculated_static_permittivity_eV": -0.21, "mean_seconds_for_one_hole_on_16_vCPUs,_with_the_last_two_starting_from_r²SCAN's_orbitals": {"the start in PBEsol": 253, "r²SCAN": 399, "LAK": 470, "HSE06": 3336}, "run_times": ["r²SCAN ground state, with core levels and field gradients, in VASP, 2 runs (168 to 169 atoms): 719 to 799 s each on 16 vCPUs (AMD EPYC).", "single points with a core hole in r²SCAN, then LAK, then HSE06, in VASP, 2 runs (169 atoms): 4,035 to 4,882 s each on 16 vCPUs (AMD EPYC).", "LAK ground state, with core levels and field gradients, in VASP (169 atoms): 970 s on 16 vCPUs (Intel Xeon).", "HSE06 ground state, with core levels and field gradients, in VASP (169 atoms): 2,857 s on 16 vCPUs (AMD EPYC)."]}